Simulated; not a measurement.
{"formula": "Pb4Zr3TiO12", "space_group": "Cm", "property": "surface energy and band edges", "of": {"face": "(1 0 0)", "terminations": ["3 O (out of 4 O), with 2 Pb at 1.01 Å beneath it as cut", "O (out of 4 O), with 2 O at 1.40 Å beneath it as cut"]}, "method": {"name": "r²SCAN on a slab", "program": "dft"}, "notes": ["The cut shares one plane's atoms unevenly between the two sides, and a face that ends in a whole plane can have very different values.", "The slab's two sides differ, so its energy and stress are their means, and any pair of numbers is in the order of the terminations.", "The slab is bare and stoichiometric. A learned potential (PET-OMat) chose its cut.", "The values leave out spin–orbit coupling.", "The remaining notes are on the crystal's structure and ground state.", "In a wide-gap oxide of Ti, V, Nb, Ta, Mo or W, the gap in r²SCAN is typically 0 to 15% below the measured edge of absorption, by our tests.", "With spin–orbit coupling a gap in r²SCAN is usually too narrow, so it needn't be nearer the real one than the gap without."], "caution": "Some of these results are doubtful; see the notes after them.", "structure": {"cell": {"a": 11.717, "b": 11.62, "c": 4.187, "beta": 91.04}, "sites": [["Pb", "2a", 0, 0, 0], ["Pb", "2a", 0.4882, 0, 0.0007], ["Pb", "4b", 0.2388, 0.2431, 0.9941], ["Zr", "2a", 0.7169, 0, 0.5518], ["Zr", "4b", 0.4684, 0.2524, 0.5506], ["Ti", "2a", 0.2217, 0, 0.5313], ["O", "2a", 0.2031, 0, 0.1003], ["O", "2a", 0.697, 0, 0.0725], ["O", "4b", 0.0772, 0.3811, 0.5991], ["O", "4b", 0.085, 0.1171, 0.6028], ["O", "4b", 0.324, 0.1224, 0.5955], ["O", "4b", 0.3277, 0.3656, 0.5997], ["O", "4b", 0.4475, 0.2468, 0.0699]], "relaxed_in": "r²SCAN", "starting_structure": "a calculated one from the Open Quantum Materials Database", "slab": {"atoms": 60, "thickness_A": 17.6, "surface_cell": {"a": 4.19, "b": 11.62, "gamma": 90.0}}}, "values": {"mean_surface_energy_J_per_m2": null, "ionisation_energy_eV": null, "electron_affinity_eV": null}, "ground_state": {"method": "r²SCAN", "program": "dft", "energy_above_hull_meV_per_atom": 34, "magnetic_order": "none"}, "notes_on_the_results": {"notes": ["As cut, the slab has an electric field inside, from a polar cut or from charge that passes between its sides, and it wasn't relaxed. Another termination of this face needn't have one. Such a field tilts a slab's levels, and makes its energy depend on its thickness. So its figures are unreliable, and none is given as a value.", "The cut breaks 8.2 Zr–O (2.04 to 2.28 Å) and 6.2 Pb–O (2.43 to 2.46 Å) bonds per nm², besides 6.2 Pb–O (2.91 to 3.07 Å) contacts, for the two new faces together."], "on_the_method": {"known_error": "None applies, since it gives no value."}}, "run_times": {"this_property": ["The learned potential PET-OMat, first guess at the structure, which DFT may not use (20 atoms): 13 s on 4 vCPUs (AMD EPYC).", "The learned potential PET-OMat, screening and relaxations of candidate slabs, 4 runs (at most 128 atoms): from 2.5 min (1 face) to 10 min (13 faces) on 16 vCPUs, summing to 20 min.", "r²SCAN single point, 16 runs: from 17 s (40 atoms, 3×3×3 k-mesh) to 11 min (120 atoms, 49 k-points, cell with vacuum) on 16 vCPUs (AMD EPYC), summing to 38 min.", "r²SCAN single point, 5 runs: from 26 s (20 atoms, 54 k-points) to 38 s (40 atoms, 6 k-points, cell with vacuum) on 4 vCPUs (AMD EPYC), summing to 2.7 min.", "r²SCAN relaxation in a fixed cell, 5 runs (cell with vacuum): from 38 s (40 atoms, 8 k-points, 8 steps) to 85 s (80 atoms, 4 k-points, 9 steps) on 16 vCPUs (AMD EPYC), summing to 5.0 min.", "r²SCAN single point with band energies, 2 runs (60 atoms, 10 k-points, bands at 26 k-points, cell with vacuum): 73 to 89 s each on 16 vCPUs (AMD EPYC).", "r²SCAN single point with band energies, 2 runs (20 atoms, bands at 1 k-point): 13 s (30 k-points) and 15 s (24 k-points) on 4 vCPUs (AMD EPYC).", "HSE06 single point with band energies (20 atoms, 24 k-points, bands at 2 k-points): 43 s on 16 vCPUs (AMD EPYC).", "HSE06 single point, 2 runs (40 atoms, 6 k-points, cell with vacuum): 11 to 12 min each on 16 vCPUs (AMD EPYC).", "Together these used 24 vCPU-hours.", "These runs were for 6 cuts of its faces together."]}}